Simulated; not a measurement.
{"formula": "CoSbS", "space_group": "Pbca", "property": "Mössbauer parameters", "of": {"nucleus": "121Sb"}, "method": {"name": "r²SCAN", "program": "dft", "known_error": "In our tests its isomer shifts missed 16 measured ones by 0.5 mm/s on average, and its quadrupole couplings missed 83 measured ones of various elements, three of them Sb's, by 10% in the median."}, "notes": ["The parameters are for atoms at rest. Velocities are for the γ ray of 37.13 keV. The coupling is eQVzz, for the ground level's tabulated quadrupole moment Q of −543 mb (Stone, IAEA, INDC(NDS)-0833, 2021).", "The isomer shift is against InSb, from the density at the nucleus by a straight line that is fitted to the measured shifts of 16 sites. In our tests that line put InSb itself at +0.47 mm/s, and not at zero. How well it ranks similar crystals hasn't been tested.", "Spin–orbit coupling is left out, which can move the gradients at and beside Sb. In our tests it moved some heavy elements' by next to nothing, and Bi's in Bi₂Se₃ by over half."], "caution": "The crystal's structure or ground state is in some doubt; see the notes after the results.", "structure": {"cell": {"a": 5.845, "b": 5.924, "c": 11.669}, "sites": [["Co", "8c", 0.0152, 0.1801, 0.1401], ["Sb", "8c", 0.1297, 0.1916, 0.9305], ["S", "8c", 0.1254, 0.5563, 0.1859]], "relaxed_in": "r²SCAN", "starting_structure": "a calculated one from the Materials Project"}, "values": {"sites": {"Sb": {"isomer_shift_mm_per_s": -0.56, "quadrupole_coupling_mm_per_s": -15.79, "Vzz_1e21_V_per_m2": 36.0, "asymmetry": 0.13, "Vzz_axis": "towards a neighbouring S"}}}, "ground_state": {"method": "r²SCAN", "program": "dft", "energy_above_hull_meV_per_atom": 50, "magnetic_order": "none"}, "notes_on_the_results": {"notes": ["By Löwdin's projections, Sb's valence shell holds 1.69 s and 3.15 p electrons, of which the p orbital along the axis of Vzz holds 0.81 electrons, and the two across it 1.17 each on average. These counts move charge from anions to cations, so they compare only between sites with like neighbours, and to about 0.03 electron. In our tests such counts followed large changes of a gradient, but not always those of about 10%. In a few test crystals an s electron was worth about −19 mm/s of shift, and a p electron +1.", "The remaining notes are on the crystal's structure and ground state.", "The crystal lies 50 meV per atom above another structure of this formula, a measured one (COD 9004094) in space group Pbca too but with its atoms arranged differently.", "In r²SCAN, a gap as narrow as this crystal's is often half the real one, or less."]}, "run_times": {"this_property": ["r²SCAN single point with electric field gradients (24 atoms, 100 k-points): 15 s on 16 vCPUs (AMD EPYC).", "r²SCAN single point (24 atoms, 100 k-points): 20 s on 16 vCPUs (AMD EPYC).", "Together these used 9.3 vCPU-minutes."]}}